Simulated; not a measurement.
{"formula": "Bi2Ti2O7", "space_group": "C2/m", "property": "point defect", "of": {"defect": "Nd on Bi's site"}, "method": {"name": "r²SCAN supercell at one k-point, searched from several starting structures in PBEsol, corrected for its size, and set against HSE06's band edges, with the 4f electrons of Nd held in the core, as many as Nd³⁺ has", "program": "VASP 6.6.1, with our DFT code for the band edges and the permittivity, and pydefect 0.10.1 for the correction", "known_error": "This sort of defect wasn't checked systematically, but donors' levels deeper than 0.1 eV were 0.4 eV from measured ones on average, and anion vacancies' 0.6 eV; any level at which the 4f shell of Nd gains or loses an electron is missing, and so is any charge that needs one; formation energies were 0.5 eV off for Schottky and Frenkel pairs, nearly all in halides, and a like calculation of neutral oxygen vacancies was 0.8 eV off."}, "notes": ["Charges from +2 to −2 were calculated, in a supercell of 66 atoms whose images lie 9.7 Å apart. There, at one mean-value k-point, away from Γ, VASP relaxed 16 defect structures with PBEsol, and then, with r²SCAN, the best at each charge that the defect held. A relaxation stops, often at its first step in the second functional, once it is predicted to gain under 4 meV more in the first or 8 meV in the second, and that gain is counted. One that runs out of steps may have up to 50 meV left. The size correction (after Kumagai and Oba) uses a static permittivity of 14 to 42 by axis.", "The band edges are HSE06's, by our DFT code, 3.9 eV apart. Aligned by the mean electrostatic potential, HSE06's valence-band top lies 0.40 eV below r²SCAN's, and its conduction-band bottom 0.36 eV above r²SCAN's, whose gap is 3.10 eV with the supercell's settings. These values leave out spin–orbit coupling, which narrows the ground state's gap by 0.32 eV. Unless it is said below, a deep level stays put while those edges move, so its depth changes by that edge's shift.", "An electron that might trap itself beside it wasn't sought. Only the nearest neighbours are listed, so longer bonds may be left out.", "The remaining notes are on the crystal's structure and ground state.", "With spin–orbit coupling a gap in r²SCAN is usually too narrow, so it needn't be nearer the real one than the gap without."], "caution": "Some of these results are doubtful; see the notes after them.", "values": {"stable_charges": null, "transition_levels": null, "formation_energy_with_fermi_level_at_valence_band_top_eV": null, "formation_energy_with_fermi_level_in_mid_gap_eV": null}, "structure": {"cell": {"a": 7.598, "b": 8.203, "c": 5.18, "beta": 96.2}, "sites": [["Bi", "4g", 0, 0.2845, 0], ["Ti", "4i", 0.2391, 0, 0.4594], ["O", "2c", 0, 0, 0.5], ["O", "4i", 0.3922, 0, 0.7719], ["O", "8j", 0.2254, 0.3279, 0.7408]], "relaxed_in": "r²SCAN", "starting_structure": "a calculated one from the Alexandria database"}, "ground_state": {"method": "r²SCAN", "program": "our DFT code", "energy_above_hull_meV_per_atom": 47, "magnetic_order": "none"}, "notes_on_the_results": {"notes": ["The defect's levels aren't settled, since at a charge of +2 the whole cell rearranged. Started from the same rearrangement, the perfect supercell gains nothing that matters in PBEsol, so the rearrangement is the defect's own, and reaches too far for this cell.", "The study goes on without counting those runs of the defect, so none of the numbers below is settled. That leaves no calculated state at a charge of +2, though one there may be stable. It may lie far lower, so any formation energy below may be far too high, and any charge beyond those that were calculated is a guess. As the Fermi level rises through the gap, the defect's charge goes from 0 to −2. (0/−2) isn't settled: at a charge of −1, its hole might trap itself in so polar a crystal, and no distortion that would trap it was calculated. Whatever that state's energy, the charges 0 and −2 cross 3.51 eV above the valence-band top and 0.35 eV below the conduction-band bottom. The charge of 0 may not be stable at all, since the state at a charge of −1 may lie lower.", "At a charge of 0, it has 6 O at 2.38 Å, where Bi had 6 O at 2.23 to 2.53 Å. At a charge of −2, it has 6 O at 2.34 to 2.40 Å, where Bi had 6 O at 2.23 to 2.53 Å.", "Formation energy, not settled: 0.53 eV with the Fermi level in mid-gap (0.53 eV at the valence-band top and −0.17 eV at the conduction-band bottom), under the conditions of growth that favour the defect most, with chemical potentials, counted from the elements at 0 K, of −6.57 eV for Nd and 0.00 eV for Bi, in equilibrium with solid Bi₄Ti₃O₁₂ from the Materials Project and solid NdBi₃Ti₃O₁₂ from OQMD. Where the energy is below zero, the defect would form until it had moved the Fermi level. These energies put the crystal 47 meV per atom above its competing phases of other formulas, so it is taken as level with them, which narrows the chemical potentials' range or fixes them.", "At a charge of +2 at least one starting structure didn't settle, or rearranged the whole cell, and is left out. The 4f electrons of Nd are held in the core, so any band edge, level or trapping that they would bring is left out.", "These further numbers aren't settled. A state at a charge of +2 isn't counted, since the whole cell rearranged. If it is counted, then by r²SCAN's own states, at +2, 0 and −2, the uncounted state at a charge of +2 misses being stable by 2.02 eV. At a charge of +1 the search for a trapped hole found one that is bound by 0.34 eV, but only 22% of it lies on its leading atom. The distortion that traps the hole costs 0.83 eV, so that its light would peak at 2.69 eV. With a calculated band mass of 1.7 free-electron masses, a hydrogen-like model would bind the hole at a charge of −1 by roughly 0.2 eV.", "The remaining notes are on the crystal's structure and ground state.", "Another structure of this formula, one from the Materials Project in space group Pna2_1, lies 29 meV per atom below the crystal.", "Without spin–orbit coupling, a wide gap in r²SCAN of an oxide of Bi is typically within about 10% of the measured edge of absorption."]}, "run_times": {"this_property": ["Our DFT code, r²SCAN single point (11 atoms, 54 k-points): 7 s on 4 vCPUs (AMD EPYC).", "Our DFT code, HSE06 single point with band energies (11 atoms, 36 k-points, bands at 4 k-points): 45 s on 16 vCPUs (AMD EPYC).", "Our DFT code, r²SCAN single point with band energies (11 atoms, 128 k-points, bands at 4 k-points): 8 s on 4 vCPUs (AMD EPYC).", "Our DFT code, r²SCAN DFPT Γ-point phonons, permittivity and Born charges with their ground state (11 atoms, 54 k-points, further k-points of its own for the field's response): 20 s on 16 vCPUs (AMD EPYC).", "pydefect, finite-size charge corrections, 21 runs: 2 to 4 s each on 4 vCPUs (AMD EPYC), summing to 53 s.", "Its runs, timed or not, include those on the perfect crystal, and any on an element, but not those behind its hull of competing phases."]}}